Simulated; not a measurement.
{"formula": "HfV2O7", "space_group": "Pa-3", "property": "effective masses", "method": {"name": "r²SCAN without spin–orbit coupling or phonons, as the bare bands' conductivity masses, averaged over each edge's carriers at 300 K", "program": "The DFT code and BoltzTraP2 26.3.1"}, "notes": ["The distance to the next band is the least at one k-point, among the states within 0.1 eV of the edge.", "Coordinates of k are in the reciprocal axes of the conventional cell.", "The remaining notes are on the crystal's structure and ground state.", "In our tests on thirteen oxides of pentavalent V, the gap in r²SCAN was from 13% narrower than the measured one to 30% wider, and more often wider."], "caution": "Some of these results are doubtful; see the notes after them.", "structure": {"cell": {"a": 8.874}, "sites": [["Hf", "4a", 0, 0, 0], ["V", "8c", 0.3854, 0.3854, 0.3854], ["O", "4b", 0.5, 0.5, 0.5], ["O", "24d", 0.0634, 0.704, 0.4079]], "relaxed_in": "r²SCAN", "starting_structure": "a calculated one from the Materials Project"}, "values": {"electron_mass_mₑ": 1.1, "electron_density_of_states_mass_mₑ": 2.1, "effective_density_of_conduction_states_at_300_K_per_cm3": 7.7e+19, "conduction_bottom_at": "Γ", "distance_to_the_next_conduction_band_eV": 0.0, "hole_mass_mₑ": 6.6, "hole_density_of_states_mass_mₑ": 14, "effective_density_of_valence_states_at_300_K_per_cm3": 1.3e+21, "valence_top_at": "near k = (0.3, 0, 0)", "distance_to_the_next_valence_band_eV": 0.0}, "ground_state": {"method": "r²SCAN", "program": "dft", "energy_above_hull_meV_per_atom": 0, "magnetic_order": "none"}, "notes_on_the_results": {"notes": ["Three bands meet at the conduction bottom."], "on_the_method": {"known_error": "We have no test on bands as narrow as its holes', whose masses depend strongly on the functional, and whose real carriers often hop as small polarons, while in our tests the electrons' masses of 12 semiconductors were 8% off HSE06's."}}, "run_times": {"this_property": ["r²SCAN single point with band energies, 5 runs (40 atoms, 3×3×3 k-mesh): from 13 s (bands at 11 k-points) to 3.5 min (bands at 320 k-points) on 16 vCPUs, summing to 10 min.", "r²SCAN single point with band energies (40 atoms, 3×3×3 k-mesh, bands at 1 k-point): 43 s on 4 vCPUs (Intel Xeon).", "BoltzTraP2, band interpolation and Boltzmann transport (40 atoms, 24 bands, 234 irreducible k-points): 6 s on 4 vCPUs (AMD EPYC).", "Together these used 2.8 vCPU-hours."]}}